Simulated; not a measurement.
{"formula": "Cs2RbNpF8", "space_group": "I-4m2", "property": "refractive index and optical absorption", "method": {"name": "r²SCAN by independent particles, moved to HSE06's gap, without excitons, local fields, phonons or spin–orbit coupling", "program": "dft", "known_error": "We have no test on magnets, and in our tests on 54 other crystals with direct gaps over 1.2 eV, it missed the refractive index measured below the gap by 3% on average."}, "notes": ["Spin–orbit coupling, which is left out, splits a partly filled f shell, and may change the gap and this spectrum markedly.", "The onsets share the error of HSE06's gap. We have no test on such magnets, and in our tests on four magnetic dioxides of actinides HSE06 missed the measured gap by 0.3 eV on average.", "Coordinates of k are in the reciprocal axes of the conventional cell.", "The remaining notes are on the crystal's structure and ground state.", "A partly filled 5f shell has several states in r²SCAN, and a calculation can end in one that is up to 0.1 eV per atom above the lowest, with another gap and another ranking of the magnetic orders.", "The ground state's moments on neptunium are the spins alone, without the orbital moments that spin–orbit coupling brings. The real moments on neptunium, and their order, may be quite different, or they may vanish.", "r²SCAN puts the filled 5f levels of neptunium too high and the empty ones too low, so the real gap may be much wider than r²SCAN's, as it was by 1.5 to 2 eV in our tests of three dioxides.", "r²SCAN can choose the wrong magnetic order, or give one to a crystal that really has none."], "caution": "Some of these results are doubtful; see the notes after them.", "values": {"refractive_index_at_long_wavelengths": 1.51, "electronic_permittivity": 2.29, "refractive_index_at_589_nm": 1.53, "birefringence_at_long_wavelengths": 0.006, "birefringence_at_589_nm": 0.006, "abbe_number": 51, "onset_of_direct_absorption_at_1_per_μm_eV": 5.26, "onset_above_band_gap_eV": 1.9, "onset_of_direct_absorption_at_10_per_μm_eV": 5.61, "direct_absorption_at_589_nm_per_μm": 0, "efficiency_of_an_ideal_solar_cell_0.5_μm_thick_by_direct_absorption_percent": 0.2}, "structure": {"cell": {"a": 6.428, "c": 12.234}, "sites": [["Cs", "2a", 0, 0, 0], ["Cs", "2c", 0, 0.5, 0.25], ["Rb", "2b", 0, 0, 0.5], ["Np", "2d", 0, 0.5, 0.75], ["F", "16j", 0.1941, 0.3009, 0.6462]], "relaxed_in": "r²SCAN", "starting_structure": "a calculated one from the Alexandria database"}, "ground_state": {"method": "r²SCAN", "program": "dft", "energy_above_hull_meV_per_atom": 0, "magnetic_order": "ferromagnetic", "kind_of_order_is_decided_in_this_method": false}, "notes_on_the_results": {"notes": ["Every transition is moved up by 2.47 eV, which makes the least direct gap 3.38 eV, as in HSE06. That is also its band gap, to within 0.02 eV.", "The transition across r²SCAN's least direct gap, at a point near k = (0.29, 0, 1), is forbidden or nearly so: its Kane energy 2|p|²/m is under 0.01 eV. No transition at that point up to 3.0 eV higher has a mean Kane energy of 1 eV.", "Direct absorption that is under 1 per μm, but can still matter in a thick piece, begins at the least direct gap of 3.38 eV.", "Some polarisation reaches 1 per μm at 5.26 eV, and at 5.49 eV all of them do, a spread of 0.24 eV. By axis, it is first reached at 5.27 eV across c and 5.26 eV along c. In between, the strongest absorption falls back to 1.1 per μm, at 5.46 eV.", "Up to 10 eV, the mean ε₂, smoothed by 0.1 eV, has 5 peaks, of which the lowest in energy and the most prominent are 0.87 at 5.7 eV, 1.3 at 7.7 eV, 1.2 at 8.6 eV and 2.1 at 9.7 eV.", "The shift exceeds the gap that it corrects, so the strength of the absorption near the edge is uncertain. Where that absorption is strong, the index is uncertain too, even at long wavelengths. In a magnet one shift for all transitions is crude, and those within an ion's own shell, which colour many such crystals, are missing. Its magnetic order, with its orbitals, has less symmetry than the given structure, and so adds to any difference between polarisations. Domains, or warmth, would average that part out. With Np, spin–orbit coupling could lower the edge by anything from almost nothing to about 1.2 eV, and no value from this spectrum is corrected for that. If p, d or f levels of Np form a band edge, spin–orbit coupling mixes them, which can brighten a weak or forbidden transition, though not one that parity forbids, and can shrink the spread between polarisations. r²SCAN misplaces the f levels of Np, so the transitions from or to them are unreliable.", "The order of its spins splits polarisations that the given structure makes alike, so the spread of the onsets is unsure, and the birefringence may owe something to that order.", "The remaining notes are on the crystal's structure and ground state.", "The magnetic order is undecided, since the lowest states are too close to rank with confidence."]}, "run_times": {"this_property": ["HSE06 single point with band energies, 2 runs (12 atoms, 32 k-points, bands at 5 k-points, spin-polarised): 3.1 to 5.8 min each on 16 vCPUs (Intel Xeon).", "PBEsol+U single point, 2 runs (12 atoms, 16 k-points, spin-polarised): 11 to 15 s each on 4 vCPUs (Intel Xeon).", "PBEsol+U search for the lowest filling of the orbitals (12 atoms, 16 k-points, spin-polarised, light settings): 24 s on 4 vCPUs (Intel Xeon).", "r²SCAN single point with independent-particle optics, 2 runs (12 atoms, 147 k-points, spin-polarised): 2.8 min (1 k-point for the optics, 30 empty bands) and 34 min (61 empty bands, k·p interpolation between the k-points) on 4 vCPUs (Intel Xeon).", "Together these used 4.8 vCPU-hours."]}}